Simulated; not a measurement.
{"formula": "Cr2PaNpO8", "space_group": "C2", "property": "relaxed structure and formation energy", "method": {"name": "r²SCAN+U (U = 1 eV on Cr and 1 eV on Np)", "program": "dft", "known_error": "On 18 oxides and halides of Np and Pu in our tests, each left out of the fit of its elements' energies, it missed measured formation enthalpies by 0.04 eV per atom on average, but, partly against estimated enthalpies, it put some halides 0.05 to 0.27 too low."}, "notes": ["A learned potential took the relaxation's first steps, and DFT finished it. No distortion of lower symmetry was looked for, except any that an order of spins or orbitals brings, so the crystal may be unstable against one.", "The values with spin–orbit coupling rest on a further run, with no atom moved and the spins started along c. All the others leave it out.", "The hull is built from a list of measured and predicted phases of these elements, in the same method. Most of those were relaxed by a learned potential and then loosely by DFT, which in a few left the potential's cell as it was.", "The energies of the metals with a U, and of O₂, F₂ and Cl₂, each have a shift that is fitted to measured formation enthalpies.", "A label such as Cr1 counts that element's sites, in the structure's order.", "The formation energy is relative to Cr's fitted energy, tetragonal Pa, Np's fitted energy and O₂'s fitted energy.", "Our list of phases has no other structure of this formula, so none was compared.", "Few compounds of Pa have been made, so a missing competing phase is likelier than usual.", "The moments on neptunium are the spins alone, without the orbital moment, which opposes the spin and is usually as large or larger. The real moments on neptunium, and their order, may be quite different, or they may vanish.", "Protactinium and neptunium have no stable isotopes, so this crystal is radioactive.", "The formation energy isn't corrected for spin–orbit coupling.", "In our tests on oxides, the gap in r²SCAN with a U missed measured ones by 0.5 eV on average, and was about as often too wide as too narrow.", "r²SCAN+U can choose the wrong magnetic order, or give one to a crystal that really has none.", "With a U, an order of the d orbitals can distort a crystal far more than it really does."], "caution": "Some of these results are doubtful; see the notes after them.", "structure": {"cell": {"a": 6.667, "b": 10.859, "c": 4.937, "beta": 128.2}, "sites": [["Cr", "2a", 0, 0, 0], ["Cr", "2b", 0, 0.8368, 0.5], ["Pa", "2a", 0, 0.5601, 0], ["Np", "2b", 0, 0.284, 0.5], ["O", "4c", 0.1465, 0.717, 0.4034], ["O", "4c", 0.1591, 0.1266, 0.8976], ["O", "4c", 0.2232, 0.8885, 0.959], ["O", "4c", 0.244, 0.455, 0.5055]], "relaxed_in": "r²SCAN+U (U = 1 eV on Cr and 1 eV on Np)", "before_relaxation": {"source": "a calculated one from the Alexandria database", "space_group": "I-4", "cell": {"a": 5.195, "c": 10.857}, "sites": [["Cr", "2a", 0, 0, 0], ["Cr", "2c", 0, 0.5, 0.25], ["Pa", "2b", 0, 0, 0.5], ["Np", "2d", 0, 0.5, 0.75], ["O", "8g", 0.1807, 0.2582, 0.9144], ["O", "8g", 0.1886, 0.7834, 0.3367]]}}, "values": {"formation_energy_eV_per_atom": -3.009, "energy_above_hull_meV_per_atom": 80, "band_gap_eV": 0.47, "gap_is_direct": false, "least_direct_gap_eV": 0.5, "density_g_per_cm3": 8.28, "volume_Å3_per_atom": 11.7, "magnetic_order": "ferromagnetic", "kind_of_order_is_decided_in_this_method": true, "net_moment_μB_per_formula_unit": 8.0, "band_gap_with_spin_orbit_eV": 0.4, "dimensions_of_bonding": 3, "is_polar": true, "nearest_neighbours_Å": {"Cr–O": 1.86, "Pa–O": 2.13, "Np–O": 2.22}, "neighbours": {"Cr1": "6 O (2 at 1.98, 2 at 1.99 and 2 at 2.02 Å) [CrO₆ octahedron, angles 81 to 107°]", "Cr2": "6 O (2 at 1.86, 2 at 1.87 and 2 at 2.15 Å)", "Pa": "8 O at 2.13 to 2.54 Å", "Np": "8 O at 2.22 to 2.46 Å", "O1 and O2": "1 Cr at 1.86 to 1.98 Å, 1 Np at 2.22 to 2.31 Å and 1 Pa at 2.13 to 2.33 Å", "O3 and O4": "2 Cr at 1.87 to 2.15 Å, 1 Np at 2.39 to 2.46 Å and 1 Pa at 2.27 to 2.54 Å"}, "shortest_distances_of_other_pairs_Å": {"Cr–Cr": 3.04, "Cr–Np": 3.38, "Cr–Pa": 3.4, "Pa–Np": 3.6}, "lowest_mixture_of_other_formulas": [{"formula": "CrPaO4", "space_group": "Pbcn", "share_of_atoms": 0.5, "formation_energy_eV_per_atom": -3.303, "structure_is_by_analogy": true}, {"formula": "Np2O5", "space_group": "C2/c", "share_of_atoms": 0.292, "formation_energy_eV_per_atom": -3.232, "structure_is_from": "the Materials Project"}, {"formula": "Cr2O3", "space_group": "R-3c", "share_of_atoms": 0.208, "formation_energy_eV_per_atom": -2.375, "structure_is_from": "the Materials Project"}], "energy_above_that_mixture_meV_per_atom": 80}, "notes_on_the_results": {"notes": ["The crystal's relaxation moved far from the starting structure.", "The crystal's relaxation began in space group I-4 with 12 atoms in the primitive cell, and didn't keep that symmetry.", "Through its 6 O, each Cr shares edges with 2 Cr, 2 Pa and 2 Np, and corners with 2 Pa and 2 Np. Through its 8 O, Pa shares edges with 4 Cr and 4 Np, and corners with 4 Cr. Through its 8 O, Np shares edges with 4 Cr and 4 Pa, and corners with 4 Cr.", "Occupations of the d and f shells' natural orbitals, out of 1 for each spin, with U = 1 eV on Cr and 1 eV on Np: Cr1, majority 0.98, 0.97 × 2, 0.31, 0.30 and minority 0.23 × 2, 0.09 × 3; Cr2, majority 0.98, 0.97, 0.45, 0.39, 0.37 and minority 0.30 × 2, 0.19, 0.14, 0.12; Np, majority 0.98, 0.97 × 2, 0.13, 0.12, 0.08, 0.06 and minority 0.10, 0.08, 0.06, 0.04 × 2, 0.03 × 2. These 5f orbitals are found without spin–orbit coupling, which would mix them, so the real states are combinations of them.", "The electrons with a U may settle in several states, and this is the lowest that a search found in this cell. The orbitals with a U have less symmetry than the starting structure, and the atoms were free to follow.", "The band gap is indirect, from a point near k = (0.51, 0, 0.02) to a point near k = (0.7, 0, −0.14). At their nearest, the two edges' k-points lie 0.21 Å⁻¹ apart. Both edges of the gap belong to the majority spin. The least direct gap within one spin lies at a point near k = (0.57, 0, −0.05). Here k is in the reciprocal axes of the conventional cell.", "Spin–orbit coupling changes the gap by at most a third, and on average narrows the direct gaps by under a third of the least one, so the bands are taken not to be inverted by it."]}, "run_times": {"relaxation_and_ground_state": ["The learned potential PET-OMat, first guess at the structure, which DFT may not use (12 atoms): 8 s on 4 vCPUs (Intel Xeon).", "r²SCAN+U single point, 21 runs (12 atoms): from 27 s (36 k-points, spin-polarised, light settings) to 5.4 min (256 k-points, spin-polarised, light settings) on 4 vCPUs, summing to 58 min.", "r²SCAN+U single point, 30 runs (spin-polarised): from 46 s (12 atoms, 168 k-points, light settings) to 12 min (48 atoms, 72 k-points) on 16 vCPUs (Intel Xeon), summing to 85 min.", "r²SCAN+U search for the lowest filling of the orbitals, 3 runs (12 atoms, spin-polarised, light settings): from 31 s (3×3×3 k-mesh) to 3.2 min (16 k-points) on 4 vCPUs, summing to 5.5 min.", "r²SCAN+U relaxation, 5 runs (spin-polarised): from 63 s (12 atoms, 144 k-points, 2 steps) to 17 min (48 atoms, 45 k-points, 11 steps) on 16 vCPUs (Intel Xeon), summing to 43 min.", "r²SCAN+U single point with band energies, 3 runs (12 atoms, 288 k-points, spin-polarised): from 39 s (bands at 39 k-points) to 1.7 min (bands at 287 k-points) on 16 vCPUs, summing to 3.4 min.", "r²SCAN+U single point with band energies (12 atoms, 90 k-points, bands at 21 k-points, spin-polarised): 1.9 min on 4 vCPUs (Intel Xeon).", "r²SCAN+U+SOC single point with band energies, 2 runs (12 atoms, 90 k-points): 1.8 min (bands at 21 k-points) and 7.9 min (with a search for the band edges over many further k-points) on 16 vCPUs.", "Together these used 42 vCPU-hours."]}}